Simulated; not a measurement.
{"formula": "Ba2HfO4", "space_group": "I4/mmm", "property": "point defect", "of": {"defect": "interstitial O"}, "method": {"name": "r²SCAN supercell at one k-point, searched from several starting structures in PBEsol, corrected for its size, and set against HSE06's band edges", "program": "VASP 6.6.1, with our DFT code for the band edges and the permittivity, and pydefect 0.10.1 for the correction", "known_error": "This sort of defect wasn't checked systematically, but donors' levels deeper than 0.1 eV were 0.4 eV from measured ones on average, and anion vacancies' 0.6 eV; formation energies were 0.5 eV off for Schottky and Frenkel pairs, nearly all in halides, and a like calculation of neutral oxygen vacancies was 0.8 eV off."}, "notes": ["Charges from +2 to −2 were calculated, in a supercell of 63 atoms whose images lie 11.1 Å apart. There, at one mean-value k-point, away from Γ, VASP relaxed 15 defect structures with PBEsol, and then, with r²SCAN, the best at each charge that the defect held. A relaxation stops, often at its first step in the second functional, once it is predicted to gain under 4 meV more in the first or 8 meV in the second, and that gain is counted. One that runs out of steps may have up to 50 meV left. The size correction (after Kumagai and Oba) uses a static permittivity of 19 to 34 by axis.", "Each charge's spin was chosen in PBEsol, at a k-point that splits degenerate levels, so a higher one may be the true one. Only its likeliest places were calculated, so a lower one may have been missed. Only the nearest neighbours are listed, so longer bonds may be left out. HSE06 often makes so wide a gap too narrow, by a few tenths of an eV or, in the widest, by over 2 eV, so levels may lie further from one edge or both than is given, and one just inside the true gap may be missed. The edges' error also passes into the formation energies of charged states, and of those with a shallow or localised carrier.", "The remaining notes are on the crystal's structure and ground state.", "The gap in r²SCAN is typically 20 to 30% too narrow, by our tests."], "values": {"host_band_gap_eV": 4.85, "stable_charges": [0, -2], "transition_levels": [{"charges": "0/-2", "above_valence_band_eV": 2.47, "below_conduction_band_eV": 2.38}], "formation_energy_with_fermi_level_at_valence_band_top_eV": {"0": 1.57, "-1": 4.38, "-2": 6.52}, "formation_energy_with_fermi_level_in_mid_gap_eV": 1.57, "growth_for_these_energies": {"favours_the_defect": "most", "chemical_potentials_from_elements_at_0_K_eV": {"O": -1.1}, "in_equilibrium_with": ["O₂ gas at 1000 K and 1 bar"]}, "opposite_growth": {"chemical_potentials_from_elements_at_0_K_eV": {"O": -5.66}, "in_equilibrium_with": ["elemental Ba", "solid Ba₃Hf₂O₇ from the Materials Project"], "adds_to_formation_energy_eV": 4.55}, "capture_of_a_carrier": {"charge_before": -1, "captures": "electron", "zero_phonon_line_eV": 2.72, "relaxation_energy_eV": 2.16, "mean_phonon_energy_meV": null, "huang_rhys_factor": null, "classical_barrier_to_nonradiative_capture_eV": null, "emission_peak_if_radiative_eV": null, "emission_width_at_300_K_eV": null}}, "structure": {"cell": {"a": 4.166, "c": 13.482}, "sites": [["Ba", "4e", 0, 0, 0.3524], ["Hf", "2a", 0, 0, 0], ["O", "4c", 0, 0.5, 0], ["O", "4e", 0, 0, 0.1561]], "relaxed_in": "r²SCAN", "starting_structure": "a calculated one from the Materials Project"}, "ground_state": {"method": "r²SCAN", "program": "our DFT code", "energy_above_hull_meV_per_atom": 0, "magnetic_order": "none"}, "notes_on_the_results": {"notes": ["Aligned by the mean electrostatic potential, HSE06's valence-band top lies 0.73 eV below r²SCAN's, and its conduction-band bottom 0.28 eV above r²SCAN's, whose gap is 3.84 eV with the supercell's settings. These values leave out spin–orbit coupling, which hardly changes the ground state's gap. Unless it is said below, a deep level stays put while those edges move, so its depth changes by that edge's shift.", "The level (0/−2) takes more than one electron at once (negative U), and there the charge −1 lies 0.34 eV higher.", "At a charge of −2, it has 4 Ba at 2.42 Å and 4 O at 2.85 Å. At a charge of 0, it has 1 O at 1.49 Å, and one O atom has moved 0.8 Å away from it.", "From its element at 0 K, whatever else that would form, it costs 1.10 eV less.", "At a charge of −1 the defect can capture an electron from the conduction-band bottom, which frees 2.72 eV. The atoms then rearrange, by 10.0 amu^½ Å in mass-weighted distance, and give 2.16 eV to phonons, so the emission peaks at 0.56 eV. Of that relaxation, 0.32 eV is the correction for the cell's size, mostly for the ions' polarisation beyond it. The motion and its forces are only those within the cell. An atom moves by 1.5 Å or more, so that distance is too long if a like site lies nearer. By the forces that set off that motion, the phonons' mean energy is 53 meV, and so the Huang–Rhys factor is 41. That makes the band 0.79 eV wide at half its height in the cold, and 0.90 eV at 300 K. The two states' parabolas cross 0.04 eV up, which is the classical barrier to capture without light. Any error in HSE06's gap passes into these energies. This capture is at the level (−1/−2), 2.14 eV above the valence-band top and 2.72 eV below the conduction-band bottom. That isn't among the levels above, since the state at a charge of −1 misses being stable by 0.34 eV where it comes nearest. In that state, with one unpaired electron and 91% of the atoms' spin on two O, it has 1 O at 2.04 Å and 1 Hf at 2.14 Å, and one O atom has moved 1.0 Å away from it. One pair of parabolas doesn't describe so long a move, so the phonons' energy, the Huang–Rhys factor and the barrier can't be trusted. By these energies so much of what the capture frees goes to phonons that it would hardly give light, so its peak and width are only for information. In our tests in GaN, this method's emission peaks were 0.15 to 0.9 eV too low.", "O₂ is taken as no richer than at 1000 K and 1 bar, and all else is at 0 K. With the Fermi level less than 1.60 eV below the conduction-band bottom its energy is below zero, so it would form until it had pushed the Fermi level back."]}, "run_times": {"this_property": ["Our DFT code, r²SCAN single point (7 atoms, 72 k-points): 5 s on 4 vCPUs (AMD EPYC).", "Our DFT code, HSE06 single point with band energies (7 atoms, 75 k-points, bands at 6 k-points): 46 s on 16 vCPUs (AMD EPYC).", "Our DFT code, r²SCAN single point with band energies (7 atoms, 147 k-points, bands at 4 k-points): 6 s on 4 vCPUs (AMD EPYC).", "Our DFT code, r²SCAN DFPT Γ-point phonons, permittivity and Born charges with their ground state (7 atoms, 72 k-points, further k-points of its own for the field's response): 35 s on 4 vCPUs (AMD EPYC).", "pydefect, finite-size charge corrections, 14 runs: 2 to 3 s each on 4 vCPUs, summing to 30 s.", "Its runs, timed or not, include those on the perfect crystal, and any on an element, but not those behind its hull of competing phases."]}}